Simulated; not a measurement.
{"formula": "KIrBeH6", "space_group": "P312", "property": "spin–orbit splittings at the band edges", "method": {"name": "r²SCAN with spin–orbit coupling", "program": "dft", "known_error": "In our tests on 11 semiconductors with no atom heavier than tellurium, r²SCAN's split-off energies were typically 5% under the measured ones (in Carrier and Wei, arXiv:cond-mat/0403409), while its gaps are usually too narrow, and its spin splittings have had only one test against measurement (Sakano et al., arXiv:1205.3005)."}, "notes": ["The bands, and so the gap, were made self-consistent with spin–orbit coupling, with no atom moved.", "Coordinates of k are in the reciprocal axes of the conventional cell.", "The remaining notes are on the crystal's structure and ground state.", "The gap in r²SCAN is typically 20 to 30% too narrow, by our tests.", "With spin–orbit coupling a gap in r²SCAN is usually too narrow, so it needn't be nearer the real one than the gap without."], "structure": {"cell": {"a": 4.317, "c": 5.855}, "sites": [["K", "1a", 0, 0, 0], ["Ir", "1d", "1/3", "2/3", 0.5], ["Be", "1f", "2/3", "1/3", 0.5], ["H", "6l", 0.0144, 0.3562, 0.3383]], "relaxed_in": "r²SCAN", "starting_structure": "a calculated one from the Alexandria database"}, "values": {"r²SCAN_gap_without_the_coupling_eV": 2.75, "r²SCAN_gap_with_the_coupling_eV": 2.57, "valence_top_at": "near k = (0, 0, 0.33)", "conduction_bottom_at": "near k = (0.33, 0.33, 0.42)", "valence_spin_splitting_meV": 140, "valence_spin_splitting_coefficient_α_eV_Å": 0.48, "conduction_spin_splitting_meV": 140}, "ground_state": {"method": "r²SCAN", "program": "dft", "energy_above_hull_meV_per_atom": 40, "magnetic_order": "none"}, "notes_on_the_results": {"notes": ["Without the coupling, neither edge is a threefold level that lies clear of the other bands, so no split-off energy is given.", "Spins at the valence edge: the band's two branches lie 140 meV apart. The edge lies 0.179 Å⁻¹ from A, where time reversal makes them meet, and 50 meV higher than the band there. Near A they part by 2αk, with a linear coefficient α of 0.48 eV Å along [0 0 1] and next to nothing across it. The spins keep mostly to one axis, along [0 0 1]. Their component along it makes up 100% of their squared length, with each direction of k weighted by its splitting squared. Rashba's pattern makes up 0% of the spins' squared length, with the same weights.", "Spins at the conduction edge: the band's two branches lie 145 meV apart, with their spins along [0 0 1]. The edge is a valley away from the k-points at which time reversal makes them meet, so it has no linear coefficient."]}, "run_times": {"this_property": ["r²SCAN+SOC single point with band energies (9 atoms, 108 k-points, with a search for the band edges over many further k-points): 16 s on 16 vCPUs (Intel Xeon)."]}}